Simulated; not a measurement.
{"formula": "NaLiBaGeS4", "space_group": "I-4", "property": "spin–orbit splittings at the band edges", "method": {"name": "r²SCAN with spin–orbit coupling", "program": "dft", "known_error": "In our tests on 11 semiconductors with no atom heavier than tellurium, r²SCAN's split-off energies were typically 5% under the measured ones (in Carrier and Wei, arXiv:cond-mat/0403409), while its gaps are usually too narrow, and its spin splittings have had only one test against measurement (Sakano et al., arXiv:1205.3005)."}, "notes": ["The bands, and so the gap, were made self-consistent with spin–orbit coupling, with no atom moved.", "Coordinates of k are in the reciprocal axes of the conventional cell.", "The remaining notes are on the crystal's structure and ground state.", "The gap in r²SCAN is typically 20 to 30% too narrow, by our tests."], "values": {"r²SCAN_gap_without_the_coupling_eV": 2.85, "r²SCAN_gap_with_the_coupling_eV": 2.85, "valence_top_at": "zone-boundary point k = (0, 0, 1)", "conduction_bottom_at": "zone-boundary point k = (0, 0, 1)", "valence_spin_splitting_meV": 0, "valence_spin_splitting_coefficient_α_eV_Å": "under 0.05", "conduction_spin_splitting_meV": 0, "conduction_spin_splitting_coefficient_α_eV_Å": "under 0.05"}, "structure": {"cell": {"a": 6.873, "c": 8.029}, "sites": [["Na", "2a", 0, 0, 0], ["Li", "2b", 0, 0, 0.5], ["Ba", "2c", 0, 0.5, 0.25], ["Ge", "2d", 0, 0.5, 0.75], ["S", "8g", 0.1716, 0.2953, 0.5939]], "relaxed_in": "r²SCAN", "starting_structure": "a calculated one from the Open Quantum Materials Database"}, "ground_state": {"method": "r²SCAN", "program": "dft", "energy_above_hull_meV_per_atom": 0, "magnetic_order": "none"}, "notes_on_the_results": {"notes": ["Without the coupling, the valence edge at the zone-boundary point k = (0, 0, 1) has three levels within 294 meV. With it, the second pair of levels there lies 283 meV lower than the first, and the third 309 meV lower. The closest fit to one threefold level has a split-off energy of 38 meV. That doesn't count as a value, since unrelated levels can fit so small an energy by chance.", "Without the coupling, the conduction edge isn't a threefold level that lies clear of the other bands, so it gets no split-off energy.", "Spins at the valence edge: the band's two branches lie within 1 meV of each other. Near the zone-boundary point k = (0, 0, 1) they have no splitting that is linear in k, or one with a coefficient under 0.05 eV Å. The fit gives about 0.034, which is too small to be resolved here.", "Spins at the conduction edge: the band's two branches lie within 1 meV of each other. Near the zone-boundary point k = (0, 0, 1) they have no splitting that is linear in k, or one with a coefficient under 0.05 eV Å. The fit gives about 0.011, which is too small to be resolved here."]}, "run_times": {"this_property": ["r²SCAN+SOC single point with band energies (8 atoms, 4×4×4 k-mesh, with a search for the band edges over many further k-points): 16 s on 16 vCPUs (AMD EPYC)."]}}